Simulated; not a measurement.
{"formula": "P2N6H10S", "space_group": "P2_1/c", "property": "point defect", "of": {"defect": "As on S's site"}, "method": {"name": "r²SCAN+rVV10 supercell at one k-point, searched from several starting structures in PBEsol, corrected for its size, and set against HSE06's band edges", "program": "VASP 6.6.1, with our DFT code for the band edges and the permittivity, and pydefect 0.10.1 for the correction", "known_error": "Twenty-four acceptors' levels were 0.26 eV from measured ones on average, and mostly too deep; formation energies were 0.5 eV off for Schottky and Frenkel pairs, nearly all in halides, and a like calculation of neutral oxygen vacancies was 0.8 eV off."}, "notes": ["Charges from +3 to −1 were calculated, in a supercell of 152 atoms whose images lie 11.7 Å apart. There, at one mean-value k-point, away from Γ, VASP relaxed 17 defect structures with PBEsol, and then, with r²SCAN+rVV10, the best at each charge that the defect held. A relaxation stops, often at its first step in the second functional, once it is predicted to gain under 4 meV more in the first or 8 meV in the second, and that gain is counted. One that runs out of steps may have up to 50 meV left. The size correction (after Kumagai and Oba) uses a static permittivity of 4.4 to 6.3 by axis.", "Only the nearest neighbours are listed, so longer bonds may be left out.", "The remaining notes are on the crystal's structure and ground state.", "In a crystal of molecules, the gap in r²SCAN+rVV10 was typically 35 to 45% narrower than by G₀W₀ in our tests."], "caution": "Some of these results are doubtful; see the notes after them.", "values": {"stable_charges": null, "transition_levels": null, "formation_energy_with_fermi_level_at_valence_band_top_eV": null, "formation_energy_with_fermi_level_in_mid_gap_eV": null}, "structure": {"cell": {"a": 9.954, "b": 7.555, "c": 9.862, "beta": 107.38}, "sites": [["P", "4e", 0.1345, 0.0851, 0.2152], ["P", "4e", 0.3074, 0.6985, 0.6583], ["N", "4e", 0.0125, 0.5631, 0.2424], ["N", "4e", 0.0803, 0.2203, 0.0761], ["N", "4e", 0.1689, 0.6159, 0.6813], ["N", "4e", 0.2995, 0.5895, 0.1267], ["N", "4e", 0.339, 0.6026, 0.523], ["N", "4e", 0.4389, 0.6881, 0.8076], ["H", "4e", -0.0053, 0.1758, -0.0031], ["H", "4e", 0.0186, 0.0389, 0.6769], ["H", "4e", 0.0581, 0.6766, 0.2208], ["H", "4e", 0.1569, 0.242, 0.5329], ["H", "4e", 0.2691, 0.542, 0.0261], ["H", "4e", 0.263, 0.5242, 0.4601], ["H", "4e", 0.2971, 0.4998, 0.2027], ["H", "4e", 0.3993, 0.6631, 0.4693], ["H", "4e", 0.4516, 0.5649, 0.8517], ["H", "4e", 0.4687, 0.2347, 0.7032], ["S", "4e", 0.2975, 0.2078, 0.3538]], "relaxed_in": "r²SCAN+rVV10", "starting_structure": "a calculated one from the Materials Project"}, "ground_state": {"method": "r²SCAN+rVV10", "program": "our DFT code", "energy_above_hull_meV_per_atom": 0, "magnetic_order": "none"}, "notes_on_the_results": {"notes": ["The band edges are HSE06's, by our DFT code, 5.7 eV apart. Aligned by the mean electrostatic potential, HSE06's valence-band top lies 0.50 eV below r²SCAN+rVV10's, and its conduction-band bottom 0.39 eV above r²SCAN+rVV10's, whose gap is 4.76 eV with the supercell's settings. Unless it is said below, a deep level stays put while those edges move, so its depth changes by that edge's shift.", "The defect's levels aren't settled, since at a charge of +3 a run didn't finish or didn't settle.", "The study goes on without counting those runs of the defect, so none of the numbers below is settled. The perfect crystal itself may gain by the distortion that one of the defect's states sets off. As the Fermi level rises through the gap, the defect's charge goes from +3 to +2, then +1, then 0, then −1. (+3/+2) lies 0.07 eV above the valence-band top and 5.58 eV below the conduction-band bottom. (+2/+1) lies 0.14 eV above the valence-band top and 5.51 eV below the conduction-band bottom. (+1/0) lies 1.28 eV above the valence-band top and 4.37 eV below the conduction-band bottom. (0/−1) lies 2.56 eV above the valence-band top and 3.09 eV below the conduction-band bottom.", "At a charge of −1, it has 1 P at 2.18 Å and 5 H at 2.41 to 2.54 Å, where S had 1 P at 2.01 Å and 4 H at 2.57 to 2.61 Å. At a charge of 0, with one unpaired electron and 76% of the atoms' spin on one As, it has 1 P at 2.22 Å and 5 H at 2.59 to 2.71 Å, where S had 1 P at 2.01 Å and 5 H at 2.57 to 2.66 Å. At a charge of +1, it has 1 N at 2.11 Å and 1 P at 2.29 Å, where S had 1 P at 2.01 Å, and lies 0.7 Å off the site, and 2 N atoms have moved 1.1 to 1.3 Å towards the defect's site. At a charge of +2, with one unpaired electron and 70% of the atoms' spin on one As, it has 1 N at 2.03 Å and 1 P at 2.37 Å, where S had 1 P at 2.01 Å, and lies 0.9 Å off the site, and 4 H atoms have moved 1.0 to 1.2 Å off their sites. At a charge of +3, it has 2 N at 2.01 Å and 1 H at 2.44 Å, where S had 1 P at 2.01 Å and 1 H at 2.57 Å (of which 1 P is now 2.49 Å away), and lies 1.4 Å off the site, and one N atom has moved 1.3 Å towards the defect's site.", "Formation energy, not settled: 1.48 eV with the Fermi level in mid-gap (0.25 eV at the valence-band top and −1.34 eV at the conduction-band bottom), with chemical potentials, counted from the elements at 0 K, of 0.00 eV for As and −0.88 eV for S, in equilibrium with elemental As, elemental P, solid P₃N₉H₁₂ from the Materials Project, solid PN₃H₆S from the Materials Project and solid (NH₄)₂S from OQMD. By these energies the crystal can't form from H₂ and N₂ at 1000 K and 1 bar (−0.71 eV for H and −1.03 eV for N), so the growth that needs the least of those gases is taken, whether or not it is the best. Where the energy is below zero, the defect would form until it had moved the Fermi level.", "At a charge of 0 the defect can capture an electron from the conduction-band bottom, which frees 3.09 eV. Its luminescence isn't settled, since its levels aren't, so these numbers are only for information. The atoms then move, by 3.5 amu^½ Å in mass-weighted distance, and give 0.96 eV to phonons, so the emission peaks at 2.14 eV. Of that relaxation, 0.28 eV is the correction for the cell's size, mostly for the ions' polarisation beyond it. The motion and its forces are only those within the cell. By the forces that set off that motion, the phonons' mean energy is 103 meV, and so the Huang–Rhys factor is 9.3. That makes the band 0.74 eV wide at half its height in the cold, and 0.75 eV at 300 K. The two states' parabolas cross 1.2 eV up, which is the classical barrier to capture without light. Any error in HSE06's gap passes into these energies.", "At a charge of +3 at least one starting structure didn't settle, or rearranged the whole cell, and is left out. That near the valence-band top, and at so high a charge, (+3/+2) and (+2/+1) may not lie in the gap at all, given the error of the correction for the cell's size."]}, "run_times": {"this_property": ["Our DFT code, r²SCAN single point, 2 runs (76 atoms): 9 s (18 k-points) and 29 s (60 k-points) on 16 vCPUs (Intel Xeon).", "Our DFT code, r²SCAN single point with band energies, 3 runs (76 atoms): from 8 s (18 k-points, bands at 5 k-points) to 42 s (18 k-points, bands at 68 k-points) on 16 vCPUs, summing to 73 s.", "Our DFT code, HSE06 single point (76 atoms, 8 k-points): 89 s on 32 vCPUs (Intel Xeon).", "Our DFT code, r²SCAN DFPT Γ-point phonons, permittivity and Born charges with their ground state (76 atoms, 18 k-points, further k-points of its own for the field's response): 4.8 min on 16 vCPUs (Intel Xeon).", "pydefect, finite-size charge corrections, 29 runs: 2 to 4 s each on 4 vCPUs (Intel Xeon), summing to 68 s.", "Its runs, timed or not, include those on the perfect crystal, and any on an element, but not those behind its hull of competing phases."]}}